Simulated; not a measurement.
{"formula": "Co5Al6", "space_group": "Immm", "property": "surface energy and work function", "of": {"face": "(0 1 1)", "termination": "Al, with Co at 0.46 Å and Al at 0.80 Å beneath it as cut"}, "method": {"name": "r²SCAN on a slab", "program": "dft", "known_error": "In our r²SCAN tests on four faces of Fe and Ni, work functions were 0.25 to 1.0 eV too low, and Fe's mean surface energy matched measurement; other magnets' are untested."}, "notes": ["The slab was started in the crystal's magnetic order, and no other was tried at the face.", "The surface stress is rough: in our test on one face of a metal, it went from 0.8 to 1.9 N/m with the mesh and the thickness.", "The moments are sizes, for each element's outermost atoms, however deep those lie. Each is within a sphere whose radius is about 0.4 of its atom's shortest bond, so a change in that bond at the face changes the value by that alone.", "The cut breaks 30.1 Co–Al (2.42 to 2.49 Å), 11.3 Al–Al (2.65 to 2.72 Å) and 7.5 Co–Co (2.79 Å) bonds per nm², for the two new faces together.", "The slab is bare and stoichiometric. A learned potential (PET-OMat) chose its cut and starting positions, from which r²SCAN relaxed it. A reconstruction may have been missed, and no other thickness was tried.", "The remaining notes are on the crystal's structure and ground state.", "r²SCAN puts the magnetic metals Cr, Fe and Co too low in energy beside many of their compounds, so one that has been made can seem unstable, most of all where that element is among its competing phases."], "caution": "The crystal's structure or ground state is in some doubt; see the notes after the results.", "structure": {"cell": {"a": 4.013, "b": 5.568, "c": 12.006}, "sites": [["Co", "2a", 0, 0, 0], ["Co", "4i", 0, 0, 0.3281], ["Co", "4j", 0.5, 0, 0.1626], ["Al", "4h", 0, 0.238, 0.5], ["Al", "8l", 0, 0.2557, 0.1639]], "relaxed_in": "r²SCAN", "starting_structure": "a calculated one from the Alexandria database", "slab": {"atoms": 66, "thickness_A": 15.2, "surface_cell": {"a": 6.92, "b": 8.03, "gamma": 107.0}}}, "values": {"surface_energy_J_per_m2": 2.25, "work_function_eV": 3.95, "tensile_surface_stress_averaged_over_directions_N_per_m": 0.8, "outer_atoms_move_out_from_slab_middle_A": {"Al": -0.11}, "moment_within_spheres_of_topmost_atoms_μB": {"Co": 1.3}, "their_moment_within_spheres_in_the_crystal_μB": {"Co": 0.52}}, "ground_state": {"method": "r²SCAN", "program": "dft", "energy_above_hull_meV_per_atom": 47, "magnetic_order": "antiferromagnetic", "kind_of_order_is_decided_in_this_method": false}, "notes_on_the_results": {"notes": ["The remaining notes are on the crystal's structure and ground state.", "The magnetic order is undecided, since the lowest states are too close to rank with confidence. DFT often gives a metal weak moments that the real one lacks, so this one's may not be real."]}, "run_times": {"this_property": ["The learned potential PET-OMat, first guess at the structure, which DFT may not use (22 atoms): 14 s on 4 vCPUs (AMD EPYC).", "The learned potential PET-OMat, screening and relaxations of candidate slabs, 6 runs: from 12 s (at most 96 atoms) to 4.5 min (at most 96 atoms, 11 faces) on 16 vCPUs, summing to 10 min.", "r²SCAN relaxation in a fixed cell, 3 runs (spin-polarised, cell with vacuum, 5 steps): from 53 s (44 atoms, 35 k-points) to 5.1 min (132 atoms, 14 k-points) on 16 vCPUs (AMD EPYC), summing to 8.6 min.", "r²SCAN single point, 5 runs (spin-polarised): from 45 s (44 atoms, 70 k-points, cell with vacuum) to 5.7 min (22 atoms, 990 k-points) on 16 vCPUs (AMD EPYC), summing to 15 min.", "r²SCAN single point (66 atoms, 56 k-points, spin-polarised, cell with vacuum): 8 s on one H100 GPU.", "Together these used 9.2 vCPU-hours and 8 s of an H100.", "These runs were for 3 cuts of its faces together."]}}